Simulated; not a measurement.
{"formula": "CaSiO3", "space_group": "P-1", "property": "infrared spectrum", "method": {"name": "r²SCAN, from the harmonic vibrations at Γ and the Born charges", "program": "dft", "known_error": "In our tests of r²SCAN on 200 measured infrared and Raman lines of 41 crystals, half of the frequencies were within 1.6% and nine in ten within 7%, soft ones worst, but no intensity was compared with a measurement."}, "notes": ["By symmetry, the optical modes are 45Ag, seen in Raman spectra alone; and 42Au, seen in infrared spectra alone.", "The lines are at their harmonic, transverse frequencies. Stability away from Γ wasn't calculated. Only some are described one by one, mostly the strongest. Intensities are areas, averaged over directions and for a mole of the formula as it's written. A relative one has the largest as 100, and is null where symmetry forbids the line. Only the main shares of the kinetic energy are given. A line with no motion named may still stretch bonds.", "The remaining notes are on the crystal's structure and ground state.", "A real form can lie above another if it is made at high pressure or temperature. DFT can also misrank two forms, as r²SCAN puts rutile above anatase, and hcp Co above bcc.", "The gap in r²SCAN is typically 20 to 30% too narrow, by our tests."], "caution": "Some of these results are doubtful; see the notes after them.", "structure": {"cell": {"a": 6.653, "b": 6.696, "c": 9.276, "alpha": 69.73, "beta": 83.48, "gamma": 75.99}, "sites": [["Ca", "2i", 0.0741, 0.4214, 0.3354], ["Ca", "2i", 0.238, 0.2554, 0.0005], ["Ca", "2i", 0.41, 0.7677, 0.3524], ["Si", "2i", 0.0428, 0.0219, 0.6988], ["Si", "2i", 0.2704, 0.7736, 0.9845], ["Si", "2i", 0.3927, 0.661, 0.7062], ["O", "2i", 0.0431, 0.7305, 0.4035], ["O", "2i", 0.1281, 0.6001, 0.0603], ["O", "2i", 0.1364, 0.0044, 0.8628], ["O", "2i", 0.1399, 0.1106, 0.264], ["O", "2i", 0.2449, 0.9012, 0.6135], ["O", "2i", 0.2677, 0.471, 0.7431], ["O", "2i", 0.386, 0.8432, 0.0946], ["O", "2i", 0.4127, 0.3831, 0.4058], ["O", "2i", 0.4534, 0.6898, 0.8648]], "relaxed_in": "r²SCAN", "starting_structure": "a measured one from the Crystallography Open Database"}, "values": {"infrared_active_lines": 42, "strongest_line_cm-1": 958, "its_intensity_km_per_mol": 386, "total_intensity_km_per_mol": 3216, "highest_polar_longitudinal_frequency_cm-1": 1103, "lines": [{"frequency_cm-1": 80, "symmetry": "Ag", "relative_intensity": null, "raman_active": true, "kinetic_energy": "Ca 41%, O 40%, Si 20%"}, {"frequency_cm-1": 177, "symmetry": "Au", "relative_intensity": 24, "raman_active": false, "kinetic_energy": "Ca 49%, O 40%"}, {"frequency_cm-1": 696, "symmetry": "Au", "relative_intensity": 43, "raman_active": false, "kinetic_energy": "O 50%, Si 50%", "motion": "stretches Si–O"}, {"frequency_cm-1": 740, "symmetry": "Au", "relative_intensity": 46, "raman_active": false, "kinetic_energy": "O 50%, Si 49%", "motion": "stretches Si–O"}, {"frequency_cm-1": 947, "symmetry": "Au", "relative_intensity": 74, "raman_active": false, "kinetic_energy": "O 63%, Si 37%", "motion": "stretches Si–O"}, {"frequency_cm-1": 958, "symmetry": "Au", "relative_intensity": 100, "raman_active": false, "kinetic_energy": "O 62%, Si 38%", "motion": "stretches Si–O"}, {"frequency_cm-1": 969, "symmetry": "Au", "relative_intensity": 91, "raman_active": false, "kinetic_energy": "O 60%, Si 40%", "motion": "stretches Si–O"}, {"frequency_cm-1": 994, "symmetry": "Au", "relative_intensity": 38, "raman_active": false, "kinetic_energy": "O 55%, Si 45%", "motion": "stretches Si–O antisymmetrically"}, {"frequency_cm-1": 1039, "symmetry": "Au", "relative_intensity": 63, "raman_active": false, "kinetic_energy": "O 54%, Si 46%", "motion": "stretches Si–O antisymmetrically"}, {"frequency_cm-1": 1055, "symmetry": "Ag", "relative_intensity": null, "raman_active": true, "kinetic_energy": "O 53%, Si 46%", "motion": "stretches Si–O antisymmetrically"}], "all_absorbing_lines_cm-1": [91, 135, 148, 154, 168, 177, 191, 195, 199, 209, 218, 246, 252, 275, 292, 300, 306, 315, 349, 367, 386, 401, 417, 458, 462, 475, 488, 496, 503, 576, 663, 696, 740, 867, 924, 932, 947, 958, 969, 994, 1016, 1039], "their_relative_intensities": [1, 0, 3, 6, 9, 24, 11, 16, 14, 18, 7, 7, 9, 5, 21, 16, 15, 13, 12, 2, 1, 16, 16, 17, 15, 6, 22, 14, 3, 2, 9, 43, 46, 0, 8, 20, 74, 100, 91, 38, 19, 63]}, "ground_state": {"method": "r²SCAN", "program": "dft", "energy_above_hull_meV_per_atom": 14, "magnetic_order": "none"}, "notes_on_the_results": {"notes": ["The second strongest line, at 969 cm⁻¹, is 91% as strong as the strongest, so a small error could make them change places.", "The Born charges, as means over directions and each element's atoms, are 2.42 for Ca, 2.96 for Si and −1.80 for O.", "The remaining notes are on the crystal's structure and ground state.", "The crystal lies 14 meV per atom above another structure of this formula, a measured one (COD 9005777) in space group P-1 too but with its atoms arranged differently."]}, "run_times": {"this_property": ["r²SCAN DFPT Γ-point phonons, permittivity and Born charges with their ground state (30 atoms, 32 k-points): 27 min on 16 vCPUs (Intel Xeon)."]}}